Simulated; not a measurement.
{"formula": "VMo4Cr", "space_group": "P4/mmm", "property": "orbital make-up of the electronic states", "method": {"name": "r²SCAN, with Löwdin's projections of the states", "program": "our DFT code", "known_error": "In our tests on 61 crystals, our DFT code and VASP agreed within 0.05 eV on a centre and 1 point on a share nine times in ten, but another choice of orbitals often changes a share by 10 to 60% of itself, and typically moves a centre by 0.1 eV, or by 0.3 for an early metal's d and 0.7 for a metal's p."}, "notes": ["Our DFT code projects the states on free atoms' orbitals, made orthogonal by Löwdin's method, and our own script averages over energy, so counts and shares are approximate.", "A shell's centre is the mean energy of the middle 80% of its filled states, over all its element's atoms, and its marks are the means around their 10% and 90% points. Its count includes its share of the bonds, so a formally empty shell has one too.", "Energies are from the Fermi level, and states are counted down to −17 eV. A shell may have gaps between its marks, so its centre is a mean and needn't be a level. Weight in a distant band can pull a mark far out, and the centre too.", "Densities of states are of both spins, and are converged to about 5%, except beside narrow peaks and in dips. Those at the Fermi level are averaged over about 0.1 eV, so beside a steep edge they take in its tail.", "The rest of the states lies in shells that aren't named, such as most elements' outer s, or in no orbital, as between the atoms. Most metals' empty p shells aren't projected on, so their neighbours' counts and shares take in part of that weight.", "The remaining notes are on the crystal's structure and ground state.", "r²SCAN puts the magnetic metals Cr, Fe and Co too low in energy beside many of their compounds, so one that has been made can seem unstable, most of all where that element is among its competing phases."], "structure": {"cell": {"a": 3.076, "c": 9.216}, "sites": [["V", "1a", 0, 0, 0], ["Mo", "2g", 0, 0, 0.3382], ["Mo", "2h", 0.5, 0.5, 0.1664], ["Cr", "1d", 0.5, 0.5, 0.5]], "relaxed_in": "r²SCAN", "starting_structure": "a calculated one from the Alexandria database"}, "values": {"filled_shells": {"V 3d": {"electrons_per_atom": 3.8, "centre_eV": -1.9, "lower_mark_eV": -3.8, "upper_mark_eV": -0.6}, "Mo 4d": {"electrons_per_atom": 5.2, "centre_eV": -2.71, "lower_mark_eV": -4.5, "upper_mark_eV": -1.0}, "Cr 3d": {"electrons_per_atom": 5.1, "centre_eV": -2.18, "lower_mark_eV": -4.1, "upper_mark_eV": -0.7}}, "states_at_the_fermi_level_per_eV_per_atom": 0.56, "mean_states_per_eV_per_atom_in_ranges_from_the_fermi_level": {"−1.5 to 0 eV": 0.99, "−0.3 to 0 eV": 0.55, "0 to 0.3 eV": 0.61, "0 to 1.5 eV": 1.01}, "shares_at_the_fermi_level_percent": {"Mo 4d": 49, "Cr 3d": 23, "V 3d": 15, "the rest": 13}, "states_at_the_fermi_level_per_eV_per_atom_of_its_element": {"V 3d": 0.49, "Mo 4d": 0.41, "Cr 3d": 0.77}}, "ground_state": {"method": "r²SCAN", "program": "our DFT code", "energy_above_hull_meV_per_atom": 86, "magnetic_order": "none"}, "notes_on_the_results": {"notes": ["Within 1.5 eV of the Fermi level the density of states, per eV and atom and averaged over about 0.1 eV, is highest (1.68) at −1.35 eV. Within 1.5 eV of the Fermi level it is lowest (0.52) at −0.40 eV."]}, "run_times": {"this_property": ["Our DFT code, r²SCAN single point with density of states (6 atoms, 576 k-points, 3,087-point k-mesh for the density of states): 27 s on 4 vCPUs (AMD EPYC)."]}}